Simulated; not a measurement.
{"formula": "Ir2ZnGe", "space_group": "P4/mmm", "property": "relaxed structure and formation energy", "method": {"name": "r²SCAN", "program": "our DFT code", "known_error": "On alloys and other crystals with few anions or none in our tests, it missed measured formation enthalpies by 0.05 eV per atom and volumes by 1.5% on average. Its competing phases and elements may have used any of our builds. Put on one zero, their energies agreed within 0.13 meV per atom in nine of ten, but about one magnetic run in fifty ended in another state."}, "notes": ["A learned potential took the relaxation's first steps, and DFT finished it. No distortion of lower symmetry was looked for, except any that an order of spins or orbitals brings, so the crystal may be unstable against one.", "The values with spin–orbit coupling rest on a further run, with no atom moved. All the others leave it out. In our tests on six compounds, our DFT code and VASP differed by 0.01 eV per atom on average in the coupling's effect on the formation energy.", "The hull is built from a list of measured and predicted phases of these elements, in the same method. Most of those were relaxed by a learned potential and then loosely by DFT, which in a few left the potential's cell as it was.", "In our tests the cohesive energies of 22 transition metals missed by 0.4 eV per atom on average, and a compound carries its elements' errors in proportion.", "The states at the Fermi level are averaged over about 0.1 eV.", "The formation energy is relative to fcc Ir, hcp Zn and diamond Ge."], "values": {"formation_energy_eV_per_atom": -0.181, "energy_above_hull_meV_per_atom": 112, "cohesive_energy_eV_per_atom": 5.08, "band_gap_eV": 0.0, "states_at_fermi_level_per_eV_per_atom": 0.31, "unenhanced_sommerfeld_coefficient_mJ_per_K2_per_mol_of_atoms": 0.73, "density_g_per_cm3": 15.71, "volume_Å3_per_atom": 13.8, "magnetic_order": "none", "formation_energy_with_spin_orbit_eV_per_atom": -0.156, "band_gap_with_spin_orbit_eV": 0.0, "states_at_fermi_level_with_spin_orbit_per_eV_per_atom": 0.31, "dimensions_of_bonding": 3, "is_polar": false, "nearest_neighbours_Å": {"Ir–Ge": 2.62, "Ir–Zn": 2.62}, "neighbours": {"Ir": "4 Zn at 2.62 Å, 4 Ge at 2.62 Å and 6 Ir (4 at 2.99 and 2 at 3.09 Å)", "Zn": "8 Ir at 2.62 Å and 4 Ge at 2.99 Å", "Ge": "8 Ir at 2.62 Å and 4 Zn at 2.99 Å"}, "shortest_distances_of_other_pairs_Å": {"Zn–Zn": 3.09, "Ge–Ge": 3.09}, "lowest_mixture_of_other_formulas": [{"formula": "Ir3Zn2Ge", "space_group": "C2/m", "share_of_atoms": 0.75, "formation_energy_eV_per_atom": -0.279, "structure_is_from": "our own calculations"}, {"formula": "IrGe", "space_group": "Pnma", "share_of_atoms": 0.25, "formation_energy_eV_per_atom": -0.335, "structure_is_from": "the Materials Project"}], "energy_above_that_mixture_meV_per_atom": 112}, "structure": {"cell": {"a": 4.225, "c": 3.094}, "sites": [["Ir", "2e", 0, 0.5, 0.5], ["Zn", "1a", 0, 0, 0], ["Ge", "1c", 0.5, 0.5, 0]], "relaxed_in": "r²SCAN", "before_relaxation": {"source": "a calculated one from the Alexandria database", "space_group": "P4/mmm", "cell": {"a": 4.282, "c": 3.111}, "sites": [["Ir", "2e", 0, 0.5, 0.5], ["Zn", "1a", 0, 0, 0], ["Ge", "1c", 0.5, 0.5, 0]]}}, "notes_on_the_results": {"notes": ["Another structure of this formula, one built by analogy with a form of Rh₂ZnGe, in space group Fm-3m, lies 16 meV per atom below the crystal. That structure has a formation energy of −0.198 eV per atom and 13.8 Å³ per atom, and is listed with 4 atoms in its primitive cell. On its own mesh of k-points, that structure's gap is zero in r²SCAN.", "No lower state came from starting with parallel spins."]}, "run_times": {"relaxation_and_ground_state": ["The learned potential PET-MAD, first guess at the structure, which DFT may not use (4 atoms): 8 s on 4 vCPUs (AMD EPYC).", "Our DFT code, r²SCAN single point, 4 runs (4 atoms): from 6 s (160 k-points, spin-polarised) to 11 s (588 k-points, spin-polarised, light settings) on 4 vCPUs (Intel Xeon), summing to 30 s.", "Our DFT code, r²SCAN relaxation (4 atoms, 648 k-points, 5 steps): 11 s on 4 vCPUs (Intel Xeon).", "Our DFT code, r²SCAN relaxation (4 atoms, 3,630 k-points, 5 steps): 11 s on 16 vCPUs (Intel Xeon).", "Our DFT code, r²SCAN single point with band energies (4 atoms, 784 k-points, bands at 354 k-points): 11 s on 4 vCPUs (Intel Xeon).", "Our DFT code, r²SCAN single point with density of states (4 atoms, 2,662 k-points): 21 s on 4 vCPUs (Intel Xeon).", "Our DFT code, r²SCAN+SOC single point with density of states (4 atoms, 2,662 k-points): 18 s on 16 vCPUs (Intel Xeon).", "Together these used 13 vCPU-minutes."]}}